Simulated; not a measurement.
{"formula": "ZnTe", "space_group": "F-43m", "property": "surface energy and band edges", "of": {"face": "(1 1 0)", "termination": "ZnTe, with ZnTe at 2.15 Å beneath it as cut"}, "method": {"name": "r²SCAN+rVV10 on a slab, with HSE06 for the band edges that are marked so", "program": "dft", "known_error": "In our tests on ten faces, ionisation energies were on average 0.4 eV off in HSE06 and 0.8 in r²SCAN, and up to 1.1 and 1.7 too low (MgO), and seven faces' affinities 0.3 and 0.4 eV off on average, and up to 0.9 and 1.2; the surface energy is untested."}, "notes": ["The cut breaks 7.6 Zn–Te (2.63 Å) bonds per nm², for the two new faces together.", "The slab is bare and stoichiometric. A learned potential (PET-OMat) chose its cut and starting positions, from which r²SCAN+rVV10 relaxed it, with its middle held. A reconstruction may have been missed.", "The remaining notes are on the crystal's structure and ground state.", "The gap in r²SCAN+rVV10 is typically 20 to 30% too narrow, by our tests.", "With spin–orbit coupling a gap in r²SCAN+rVV10 is usually too narrow, so it needn't be nearer the real one than the gap without."], "structure": {"cell": {"a": 6.082}, "sites": [["Zn", "4a", 0, 0, 0], ["Te", "4c", 0.25, 0.25, 0.25]], "relaxed_in": "r²SCAN+rVV10", "starting_structure": "a measured one from the Crystallography Open Database", "slab": {"atoms": 20, "thickness_A": 21.5, "surface_cell": {"a": 4.3, "b": 6.08, "gamma": 90.0}}}, "values": {"surface_energy_J_per_m2": 0.44, "ionisation_energy_eV": 5.36, "electron_affinity_eV": 3.53, "ionisation_energy_hse06_eV": 5.63, "electron_affinity_hse06_eV": 3.31, "gap_at_face_eV": 1.83, "tensile_surface_stress_averaged_over_directions_N_per_m": 0.3, "outer_atoms_move_out_from_slab_middle_A": {"Zn": -0.55, "Te": 0.2}}, "measured": ["The measured electron affinity is 3.53 eV, at room temperature (quoted by Devi et al., Beilstein Journal of Nanotechnology, 2025).", "A measured value depends on the face, and on how clean and flat the surface was.", "Measured on ZnTe (F-43m): electron affinity 3.5 eV (300 K).", "Measured on ZnTe (cubic, F-43m): electron affinity 3.53 eV (298 K).", "Measured on ZnTe (zincblende, F-43m): electron affinity 3.53 eV (300 K).", "Measured: ionisation energy 5.76 eV ((110) face).", "Measured: surface energy 0.56 J/m² ((110) face, fracture energy, fracture experiments)."], "ground_state": {"method": "r²SCAN+rVV10", "program": "dft", "energy_above_hull_meV_per_atom": 0, "magnetic_order": "none"}, "notes_on_the_results": {"notes": ["The values leave out spin–orbit coupling, which takes the crystal's gap from 1.83 to 1.56 eV, and can move both band edges."]}, "run_times": {"this_property": ["The learned potential PET-OMat, first guess at the structure, which DFT may not use (2 atoms): 12 s on 4 vCPUs (AMD EPYC).", "The learned potential PET-OMat, screening and relaxations of candidate slabs, 4 runs (at most 128 atoms): from 23 s (1 face) to 54 s (7 faces) on 16 vCPUs (AMD EPYC), summing to 2.5 min.", "r²SCAN+rVV10 relaxation in a fixed cell, 4 runs (cell with vacuum): from 40 s (14 atoms, 12 k-points, 3 steps) to 1.8 min (20 atoms, 12 k-points, 5 steps) on 16 vCPUs (AMD EPYC), summing to 4.7 min.", "r²SCAN+rVV10 single point, 10 runs: from 3 s (2 atoms, 240 k-points) to 63 s (20 atoms, 16 k-points, cell with vacuum) on 4 vCPUs (AMD EPYC), summing to 3.5 min.", "r²SCAN+rVV10 single point, 9 runs: from 20 s (4 atoms, 2,226 k-points) to 8.6 min (30 atoms, 78 k-points, cell with vacuum) on 16 vCPUs, summing to 21 min.", "r²SCAN+rVV10 single point (72 atoms, 42 k-points, cell with vacuum): 15 min on 32 vCPUs (AMD EPYC).", "r²SCAN+rVV10 single point with band energies, 2 runs (cell with vacuum): 34 s (20 atoms, 20 k-points, bands at 26 k-points) and 65 s (28 atoms, 16 k-points, bands at 16 k-points) on 16 vCPUs (AMD EPYC).", "r²SCAN+rVV10 single point with band energies, 2 runs (2 atoms, bands at 1 k-point): 2 s (6×6×6 k-mesh) and 2 s (5×5×5 k-mesh) on 4 vCPUs (AMD EPYC).", "HSE06 single point with band energies (2 atoms, 6×6×6 k-mesh, bands at 3 k-points): 22 s on 16 vCPUs (Intel Xeon).", "HSE06 single point, 2 runs (cell with vacuum): 51 s (14 atoms, 6 k-points) and 2.9 min (20 atoms, 4 k-points) on 16 vCPUs (AMD EPYC).", "Together these used 17 vCPU-hours.", "These runs were for 5 cuts of its faces together."]}}